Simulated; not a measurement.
{"formula": "Zr3RhPt2Zn3", "space_group": "P-62m", "property": "orbital make-up of the electronic states", "method": {"name": "r²SCAN, with Löwdin's projections of the states", "program": "our DFT code", "known_error": "In our tests on 61 crystals, our DFT code and VASP agreed within 0.05 eV on a centre and 1 point on a share nine times in ten, but another choice of orbitals often changes a share by 10 to 60% of itself, and typically moves a centre by 0.1 eV, or by 0.3 for an early metal's d and 0.7 for a metal's p."}, "notes": ["Our DFT code projects the states on free atoms' orbitals, made orthogonal by Löwdin's method, and our own script averages over energy, so counts and shares are approximate.", "A shell's centre is the mean energy of the middle 80% of its filled states, over all its element's atoms, and its marks are the means around their 10% and 90% points. Its count includes its share of the bonds, so a formally empty shell has one too.", "In our tests against measurement (in arXiv:1505.05245 and arXiv:2007.11150), r²SCAN put the d states of Zn and Cd 1.6 to 3.2 eV too high.", "Energies are from the Fermi level, and states are counted down to −12 eV, or −17 for Zr 4d and Zn 3d. A shell may have gaps between its marks, so its centre is a mean and needn't be a level. Weight in a distant band can pull a mark far out, and the centre too.", "Densities of states are of both spins, and are converged to about 5%, except beside narrow peaks and in dips. Those at the Fermi level are averaged over about 0.1 eV, so beside a steep edge they take in its tail.", "The rest of the states lies in shells that aren't named, such as most elements' outer s, or in no orbital, as between the atoms. Most metals' empty p shells aren't projected on, so their neighbours' counts and shares take in part of that weight.", "These states are calculated without spin–orbit coupling, which would split Pt 5d."], "values": {"filled_shells": {"Zr 4d": {"electrons_per_atom": 3.2, "centre_eV": -2.56, "lower_mark_eV": -5.8, "upper_mark_eV": -0.3}, "Rh 4d": {"electrons_per_atom": 8.6, "centre_eV": -2.6, "lower_mark_eV": -4.4, "upper_mark_eV": -1.5}, "Pt 5d": {"electrons_per_atom": 8.9, "centre_eV": -4.09, "lower_mark_eV": -5.5, "upper_mark_eV": -2.7}, "Zn 3d": {"electrons_per_atom": 9.9, "centre_eV": -7.26, "lower_mark_eV": -7.5, "upper_mark_eV": -6.8}}, "states_at_the_fermi_level_per_eV_per_atom": 0.62, "mean_states_per_eV_per_atom_in_ranges_from_the_fermi_level": {"−1.5 to 0 eV": 0.51, "−0.3 to 0 eV": 0.72, "0 to 0.3 eV": 0.64, "0 to 1.5 eV": 0.53}, "shares_at_the_fermi_level_percent": {"Zr 4d": 54, "Rh 4d": 9, "Pt 5d": 6, "Zn 3d": 1, "the rest": 30}, "states_at_the_fermi_level_per_eV_per_atom_of_its_element": {"Zr 4d": 1.01, "Rh 4d": 0.48, "Pt 5d": 0.17, "Zn 3d": 0.011}}, "structure": {"cell": {"a": 7.261, "c": 3.369}, "sites": [["Zr", "3f", 0.3874, 0, 0], ["Rh", "1a", 0, 0, 0], ["Pt", "2d", "1/3", "2/3", 0.5], ["Zn", "3g", 0.7272, 0, 0.5]], "relaxed_in": "r²SCAN", "starting_structure": "a calculated one from the Open Quantum Materials Database"}, "ground_state": {"method": "r²SCAN", "program": "our DFT code", "energy_above_hull_meV_per_atom": 34, "magnetic_order": "none"}, "repeats": [{"of": "the analysis of the shells", "report": ["Our own script projected VASP's r²SCAN states of our DFT code's structure on free atoms' orbitals, made orthogonal by Löwdin's method, so counts and shares are approximate.", "Filled states per atom, of the shells that this analysis covers, with their centre, and in brackets their mean energies around the 10% and the 90% mark: Zr 4d, 3.2 electrons at −2.56 eV (−5.73 to −0.28); Rh 4d, 8.6 electrons at −2.60 eV (−4.41 to −1.52); Pt 5d, 8.9 electrons at −4.09 eV (−5.48 to −2.69); Zn 3d, 9.9 electrons at −7.27 eV (−7.46 to −6.82).", "Energies are from the Fermi level, and states are counted down to −12 eV, or −17 for Zr 4d and Zn 3d. A shell may have gaps between its marks, and a little weight in a distant band can pull either one far out."]}, {"of": "the analysis of the Fermi level", "report": ["Our own script projected VASP's r²SCAN states of our DFT code's structure on free atoms' orbitals, made orthogonal by Löwdin's method, so counts and shares are approximate.", "States at the Fermi level, per eV and per atom of each element: Zr 4d 1.031, Rh 4d 0.491, Pt 5d 0.172 and Zn 3d 0.011. So the states there are 55% Zr 4d, 9% Rh 4d, 6% Pt 5d, 1% Zn 3d and 30% in other orbitals.", "All the states, of both spins, per eV and atom: 0.629 at the Fermi level. Below it they average 0.725 over 0.3 eV and 0.513 over 1.5 eV, and above it 0.643 and 0.529.", "Within 1.5 eV of the Fermi level, and averaged over about 0.1 eV, that density is highest (0.91) at +1.10 eV, and stays above half of that from +0.93 to +1.23 eV. It is lowest (0.15) at +1.40 eV."]}], "notes_on_the_results": {"notes": ["Within 1.5 eV of the Fermi level the density of states, per eV and atom and averaged over about 0.1 eV, is highest (0.90) at +1.10 eV. It stays above half of that from +0.88 to +1.23 eV. Within 1.5 eV of the Fermi level it is lowest (0.15) at +1.40 eV."]}, "run_times": {"this_property": ["Our DFT code, r²SCAN single point with density of states (9 atoms, 396 k-points, 2,299-point k-mesh for the density of states): 22 s on 16 vCPUs (AMD EPYC)."]}}